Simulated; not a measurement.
{"formula": "C3H9BF3P", "space_group": "P2_1/m", "property": "electric field gradients and quadrupole couplings", "method": {"name": "r²SCAN+rVV10", "program": "dft", "known_error": "In our tests on 74 crystals, 83 quadrupole couplings of various elements lay typically 10% from the measured ones, and within 25% four times in five, though small ones can be far off."}, "notes": ["The gradients are for atoms at rest. Vzz is the tensor's principal value of largest size. A coupling is the size of eQVzz/h, for the isotope's tabulated quadrupole moment Q (Stone, IAEA, INDC(NDS)-0833, 2021). A site's number counts its element's sites in the structure's order.", "Our tests had no ²H. Where water or a CH₃, NH₃ or NH₄ group turns, a measured coupling is an average, and can be far smaller.", "The remaining notes are on the crystal's structure and ground state.", "In a crystal of molecules, the gap in r²SCAN+rVV10 was typically 35 to 45% narrower than by G₀W₀ in our tests."], "values": {"sites": {"C1": {"Vzz_1e21_V_per_m2": 0.89, "asymmetry": 0.08}, "C2": {"Vzz_1e21_V_per_m2": 0.96, "asymmetry": 0.12}, "H1": {"Vzz_1e21_V_per_m2": 2.77, "asymmetry": 0.0, "isotope": "2H", "quadrupole_coupling_size_MHz": 0.192, "highest_NQR_line_MHz": 0.144}, "H2": {"Vzz_1e21_V_per_m2": 2.77, "asymmetry": 0.01, "isotope": "2H", "quadrupole_coupling_size_MHz": 0.191, "highest_NQR_line_MHz": 0.144}, "H3": {"Vzz_1e21_V_per_m2": 2.75, "asymmetry": 0.01, "isotope": "2H", "quadrupole_coupling_size_MHz": 0.19, "highest_NQR_line_MHz": 0.143}, "H4": {"Vzz_1e21_V_per_m2": 2.82, "asymmetry": 0.0, "isotope": "2H", "quadrupole_coupling_size_MHz": 0.195, "highest_NQR_line_MHz": 0.147}, "H5": {"Vzz_1e21_V_per_m2": 2.78, "asymmetry": 0.0, "isotope": "2H", "quadrupole_coupling_size_MHz": 0.192, "highest_NQR_line_MHz": 0.144}, "B": {"Vzz_1e21_V_per_m2": -0.28, "asymmetry": 0.42, "Vzz_axis": "along c", "isotope": "11B", "quadrupole_coupling_size_MHz": 0.278, "highest_NQR_line_MHz": 0.143}, "P": {"Vzz_1e21_V_per_m2": -6.36, "asymmetry": 0.01}, "F1": {"Vzz_1e21_V_per_m2": 14.1, "asymmetry": 0.06}, "F2": {"Vzz_1e21_V_per_m2": 14.2, "asymmetry": 0.07}}}, "structure": {"cell": {"a": 5.693, "b": 8.876, "c": 6.605, "beta": 114.44}, "sites": [["C", "2e", 0.2244, 0.25, 0.4212], ["C", "4f", 0.2618, 0.5878, 0.7409], ["H", "2e", 0.2278, 0.25, 0.5875], ["H", "4f", 0.1773, 0.4856, 0.7735], ["H", "4f", 0.2428, 0.5881, 0.5696], ["H", "4f", 0.3239, 0.1501, 0.401], ["H", "4f", 0.4657, 0.5921, 0.8536], ["B", "2e", 0.8937, 0.25, 0.9035], ["P", "2e", 0.898, 0.25, 0.2117], ["F", "2e", 0.1502, 0.25, 0.9278], ["F", "4f", 0.2322, 0.6204, 0.2079]], "relaxed_in": "r²SCAN+rVV10", "starting_structure": "a measured one from the Crystallography Open Database"}, "ground_state": {"method": "r²SCAN+rVV10", "program": "dft", "energy_above_hull_meV_per_atom": 0, "magnetic_order": "none"}, "notes_on_the_results": {"notes": ["By Löwdin's projections, B's p orbital along the axis of Vzz holds 0.71 electrons, and the two across it 0.50 each on average. These counts move charge from anions to cations, so they compare only between sites with like neighbours, and to about 0.03 electron. In our tests such counts followed large changes of a gradient, but not always those of about 10%.", "The remaining notes are on the crystal's structure and ground state.", "Its volume ends 7% smaller than in the measured structure from which it began. The calculation leaves out thermal and zero-point expansion."]}, "run_times": {"this_property": ["r²SCAN+rVV10 single point with electric field gradients (34 atoms, 144 k-points): 9 s on 16 vCPUs (AMD EPYC).", "r²SCAN+rVV10 single point (34 atoms, 144 k-points): 10 s on 16 vCPUs (AMD EPYC).", "Together these used 5.1 vCPU-minutes."]}}